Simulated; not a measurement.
{"molecule": "YCl2", "what": "The cross section and rate for the ionisation of yttrium dichloride by electrons, with its polarisability, in the gas", "formula": "Cl2Y", "about": "Each species is calculated as one molecule in vacuum, in its lowest form found. Molecules are chosen to fill series, and some have never been made.", "series": ["The ions of MCl2, in the gas", "The ions of YX2, in the gas", "The ions of YClₙ, in the gas"], "method": {"structure": "The lowest form found of the neutral, a doublet, from starts that the learned potential OrbMol-v2 proposed. It was relaxed in ωB97X-D3(BJ), in PySCF.", "cross_section": "The binary-encounter-Bethe (BEB) model of Kim and Rudd (Phys. Rev. A 50, 3954), a formula with no fitted constant, on the binding and kinetic energies of Hartree–Fock orbitals from PySCF 2.15.1. Those are in def2-TZVP. The level with the largest share (98%) of the orbital that ωB97X-D3(BJ)'s ion lacks is moved to ωB97M-V's vertical ionisation energy, as is any that lies above that, and the others keep Hartree–Fock's energies, which are often too deep. The rates depend strongly on those levels, so they're rougher than the peak. It's the total over all the ions that a collision gives, but leaves out excitation followed by autoionisation. Orbitals of like energies are listed together. Atoms beyond Ne have that basis uncontracted, and SBKJC core potentials, after Huo and Kim (Chem. Phys. Lett. 319, 576). Ionisation from those cores is left out.", "on_G₀W₀'s_levels": "The same sum, on ωB97X-D3(BJ)'s orbitals in that basis, with their binding energies from PySCF's G₀W₀ (density-fitted, by analytic continuation), and with no level moved. Each estimates a band of the photoelectron spectrum, without spin–orbit coupling, though beyond about 20 eV a real band often breaks up into satellites. Levels that DFT puts deeper than 40 eV only keep DFT's energies, and are marked so. A level's make-up is Löwdin's, in the free atoms' orbitals. Each spin has levels of its own, which only roughly stand for the ion's multiplets.", "dipole_and_polarisability": "ωB97M-V without its VV10 term, in PySCF, with all electrons in x2c-TZVPPall and diffuse functions. The polarisability is the electronic part alone, from the dipole in small static fields."}, "checks_against_measurements": ["On 1 measured peak cross section of a transition metal's compound, BEB on Hartree–Fock's levels is off by 0.30 Å² (2.0%), but that is too few to judge. BEB on G₀W₀'s levels is off by 9.7%.", "The rates, and the cross sections away from the peak, aren't checked.", "On 23 measured first photoelectron bands of transition metals' compounds (mostly closed shells), G₀W₀ is off by a mean of 0.25 eV (2.6%) and at most 0.7 eV, which passes the limit of 5% that was set beforehand. Their deeper levels aren't checked.", "On 16 measured polarisabilities (of hydrides, halides, three metallocenes and OsO4), ωB97M-V is off by a mean of 0.31 Å³ (3.6%), which passes the limit of 6% that was set beforehand, as do its trends. It had no case like this one, so this counts as unchecked."], "vertical_ionisation_energy_eV": {"ωB97M-V": 6.65, "PBE0-D3(BJ)": 6.71, "r²SCAN-D4": 6.64, "B2GP-PLYP-D3(BJ)": 6.72, "CCSD(T)": 6.72}, "Hartree–Fock_orbitals_[binding_eV,kinetic_eV,electrons]": [[6.8, 11.7, 1, "moved to the ionisation energy"], [12.4, 22.3, 5], [12.6, 21.7, 3], [13.0, 25.1, 2], [13.6, 23.7, 2], [28.4, 16.6, 3], [28.6, 15.4, 1], [37.4, 35.7, 6], [62.6, 24.4, 2]], "BEB_cross_section_Å²": {"8 eV": 0.421, "10 eV": 0.987, "12 eV": 1.42, "15 eV": 3.09, "20 eV": 5.85, "30 eV": 8.83, "50 eV": 10.9, "70 eV": 11.0, "100 eV": 10.4, "200 eV": 7.92, "500 eV": 4.51, "1000 eV": 2.7}, "its_peak": {"eV": 64, "Å²": 11.1}, "BEB_rate_coefficient_for_Maxwellian_electrons_m³_per_s": {"kT = 2 eV": {"value": 1.1e-15, "with_the_methods'_highest_and_lowest_ionisation_energies": [1.1e-15, 1.1e-15]}, "kT = 3 eV": {"value": 5.4e-15, "with_the_methods'_highest_and_lowest_ionisation_energies": [5.3e-15, 5.4e-15]}, "kT = 5 eV": {"value": 2.4e-14, "with_the_methods'_highest_and_lowest_ionisation_energies": [2.4e-14, 2.4e-14]}, "kT = 10 eV": {"value": 9.7e-14, "with_the_methods'_highest_and_lowest_ionisation_energies": [9.7e-14, 9.7e-14]}}, "on_G₀W₀'s_levels": {"G₀W₀_levels_[binding_eV,kinetic_eV,electrons,make-up]": [[6.8, 14.2, 1, "61% Y 5s, 28% Y 4d"], [11.7, 22.6, 6, "95% Cl 3p"], [11.8, 21.9, 2, "87% Cl 3p"], [12.1, 25.1, 2, "87% Cl 3p"], [12.7, 23.9, 2, "86% Cl 3p"], [24.0, 16.1, 4, "89% Cl 3s"], [33.9, 35.8, 6, "98% Y 4p"], [55.3, 24.6, 2, "99% Y 4s", "DFT's"]], "BEB_cross_section_Å²": {"8 eV": 0.331, "10 eV": 0.838, "12 eV": 1.36, "15 eV": 3.57, "20 eV": 6.54, "30 eV": 9.85, "50 eV": 12.1, "70 eV": 12.2, "100 eV": 11.5, "200 eV": 8.68, "500 eV": 4.91, "1000 eV": 2.93}, "its_peak": {"eV": 62, "Å²": 12.3}, "BEB_rate_coefficient_for_Maxwellian_electrons_m³_per_s": {"kT = 2 eV": 1.1e-15, "kT = 3 eV": 5.5e-15, "kT = 5 eV": 2.6e-14, "kT = 10 eV": 1.1e-13}, "agreement": "Its first level, at 6.78 eV, is 2% above ωB97M-V's vertical ionisation energy. Its peak is 11% above that on Hartree–Fock's levels, and its rate at kT = 3 eV is 3% above theirs."}, "in_ωB97M-V": {"dipole_moment_D": 2.98, "mean_polarisability_Å³": 17.1}, "atoms_in_ωB97X-D3(BJ)_Å": "Y 0.000 0.000 0.000; Cl 2.417 -0.089 0.090; Cl -1.418 0.531 -1.889", "run_times": ["ωB97X-D3(BJ) relaxations of a neutral species, with its vibrations, and its single points in four functionals and with spin–orbit coupling, and its ions at that structure, its Hartree–Fock orbitals and its dipole in small fields, in PySCF (3 atoms): 279 s on 4 vCPUs (AMD EPYC).", "ωB97X-D3(BJ) single points of a neutral and its cation, with the neutral's Hartree–Fock orbitals and G0W0 levels, in PySCF (3 atoms): 43 s on 4 vCPUs (AMD EPYC)."]}